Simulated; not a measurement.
{"film": "amorphous HfO₂", "guest": "Ti", "method": "Plane-wave PAW DFT in our DFT code, at Γ, in fixed periodic cells with one added atom of the guest. Many starts were proposed by a learned potential, and r²SCAN found every structure here, with a cutoff of 330 eV, coarse grids and a held total spin. Energies are single points at those structures, with a free spin and the program's search for lower electronic states, in r²SCAN, r²SCAN+rVV10 and PBEsol at 570 eV, and in HSE06 and DD-PBE0 at 510 eV. (The cutoffs are smooth, and the program's warnings quote their upper ends, 10% higher.) Another method may prefer another site, spin or path than r²SCAN's. DD-PBE0 is PBE0 with 1/ε∞ of exact exchange, here 0.23. A full shell with a wide gap was tested for a magnetic state only in r²SCAN. There is no spin–orbit coupling, and no thermal or zero-point term. A cell's highest filled and lowest empty Kohn–Sham levels are given where they lie at the guest, shifted for its images, which can put them outside the gap.", "cells": "The film is modelled by 6 periodic cells, with no surface, which were chosen from 12 for a low energy and a wide gap. First the learned potential PET-MAD-S 1.6 quenched them from the melt at a median rate of about 70 K/ps, with springs to keep hot anions from pairing. r²SCAN, in an earlier build of our DFT code, then aged each by keeping whichever of over 100 local disturbances lowered it, and r²SCAN+rVV10 relaxed it to zero stress. This record uses 4 of them.", "check_against_measurements": "We found no measured energy of solution or charge level to check these against. Ten ions' bonds in silica, two silicate glasses and As₂Se₃ were a mean of 3.7% from those in X-ray absorption, and mostly too long, which missed our mark of 3%. The measured ions have compensating charges nearby, which these lack, and six are in a glass of another composition.", "known_errors": "Cells scatter by a median 0.14 eV, and in 10 trials another seed's first search moved the stablest energy by a mean of 0.15 eV (each about 6% of a typical one), and at worst by 0.65 eV. In cells four times as large, 9 energies at charge +1 moved by a mean of 0.02 eV (about 1%), 16 at +2 by 0.10 eV (2%), and 10 at higher charges by 0.25 eV (5%), and at worst by 0.53 eV. About a tenth of charged sites have a potential that is centred away from the guest, and can be further off. VASP's r²SCAN, at the same structures, differed from 21 energies of solution by a mean of 0.04 eV (1.5%). A search twice as hard found a site over 0.1 eV lower for 16 of 81 charges, and ended that much higher for 3. Real films have rarer and deeper sites, and other defects, than a few small cells do, and their density may differ.", "film_alone": {"atoms_in_a_cell": {"Hf": 36, "O": 72}, "density_g_per_cm3": 9.71, "r²SCAN_permittivity_at_Γ_as_a_median_of_three_cells": {"static": 19.0, "optical": 4.43}, "gap_at_Γ_eV": {"r²SCAN": 4.46, "r²SCAN+rVV10": 4.43, "PBEsol": 3.91, "HSE06": 5.57, "DD-PBE0": 6.14}}, "definitions": "An energy of solution is that of moving one atom from its own crystal (hcp Ti, relaxed in each semilocal method on a dense mesh), or from the vacuum, to the lowest site found in a cell. Any electrons go to or from the middle of that method's gap. A real contact sets another Fermi level, and each eV higher adds the charge × 1 eV, so a negative energy needn't mean that the metal dissolves. A charge is the whole cell's, and needn't be the guest's oxidation state. Its images are corrected by Kumagai and Oba's scheme. Charges from 0 to +4 were tried. A learned potential relaxed over 100 starts in a cell, in its voids and its bonds, and at each charge r²SCAN relaxed the lowest few and some others. In cell 1 r²SCAN also started from low sites found there for Mn and Ru. In cell 3 r²SCAN also started from low sites found there for W, Ag and Cr. In cell 4 r²SCAN also started from low sites found there for Mg and Nb. The guest replaces no atom, so a slow reaction with the film could end lower. A charge has values only if r²SCAN leaves no loose electron, hole or spin in the film in at least half of the cells, though the film's own bonds may take up or give a pair of electrons. A level under 0 or over the gap lies in a band. Two of the film's atoms count as bonded up to 0.33 Å over their covalent radii's sum, unless both are Si, Ge, B or P and they share two or more N, O or C neighbours. A bond is listed as broken or made only if their distance also changes by over 0.5 Å, and a metal's contacts with metals, Si or Ge aren't listed.", "stablest_charge_at_mid-gap": {"r²SCAN": "+4", "r²SCAN+rVV10": "+4", "PBEsol": "+4", "HSE06": "+4", "DD-PBE0": "+4"}, "its_mean_energy_of_solution_eV": {"from_its_crystal": {"r²SCAN": -4.22, "r²SCAN+rVV10": -4.45, "PBEsol": -4.05}, "from_the_free_atom": {"r²SCAN": -8.86, "r²SCAN+rVV10": -9.33, "PBEsol": -9.87, "HSE06": -9.09, "DD-PBE0": -9.11}}, "references'_moments_μB": {"the_free_atom": {"r²SCAN": 4.0, "r²SCAN+rVV10": 4.0, "PBEsol": 4.0, "HSE06": 2.0, "DD-PBE0": 2.0}}, "mean_charge_levels_over_the_valence_edge_eV": {"r²SCAN": {"+4/+3": 2.95, "+3/+2": 3.3, "+2/+1": 3.65, "+1/0": 3.82}, "r²SCAN+rVV10": {"+4/+3": 2.95, "+3/+2": 3.29, "+2/+1": 3.62, "+1/0": 3.8}, "PBEsol": {"+4/+3": 2.8, "+3/+2": 2.89, "+2/+1": 3.29, "+1/0": 3.38}, "HSE06": {"+4/+3": 3.53, "+3/+2": 4.16, "+2/+1": 4.41, "+1/0": 4.69}, "DD-PBE0": {"+4/+3": 3.83, "+3/+2": 4.43, "+2/+1": 4.67, "+1/0": 4.95}}, "methods_agree_on": {"the_stablest_charge": true, "the_sign_from_its_crystal": true, "the_sign_from_the_free_atom": true}, "by_charge": {"0": {"mean_from_its_crystal_eV": {"r²SCAN": 0.59, "r²SCAN+rVV10": 0.35, "PBEsol": 0.5}, "mean_from_the_free_atom_eV": {"r²SCAN": -4.06, "r²SCAN+rVV10": -4.53, "PBEsol": -5.32, "HSE06": -3.44, "DD-PBE0": -3.51}, "r²SCAN_lowest_sites": {"cell 1": {"from_its_crystal_eV": 1.59, "film's_bonds_changed": "none", "neighbours_Å": "O 1.93, O 1.93, O 2.02, O 2.09, O 2.27, O 2.46", "guest's_Bader_charge_e": 1.37, "cell's_moment_μB": 0, "highest_filled_level": {"over_the_film's_valence_edge_eV": 3.62, "share_on_the_guest": 0.42}, "atoms_within_3.6_Å_of_the_guest_xyz": "O -1.81 0.41 0.51; O -0.21 -1.81 -0.65; O 0.65 1.74 0.79; O 1.83 -0.76 0.67; O 1.40 0.42 -1.73; O -0.23 -1.31 2.07; Hf 0.68 2.26 -1.24; Hf 0.58 -1.31 -2.58; Hf -1.01 1.91 2.04; Hf -2.22 -1.11 1.90; Hf 1.29 -2.82 0.42; Hf 1.61 -0.40 2.69; Hf -2.52 1.69 -0.97; Hf 3.26 -0.07 -0.77; O 2.38 -1.92 -1.49; O 2.89 2.01 -0.42; O 0.32 1.10 3.36"}, "cell 2": {"from_its_crystal_eV": -0.32, "film's_bonds_changed": {"broken": {"Hf–O": 15}, "made": {"Hf–O": 14}}, "neighbours_Å": "O 2.07, O 2.10, O 2.10, O 2.18, O 2.20, O 2.52, Hf 3.50", "guest's_Bader_charge_e": 1.52, "cell's_moment_μB": 2.0, "guest's_Hirshfeld_moment_μB": 1.27, "highest_filled_level": {"over_the_film's_valence_edge_eV": 3.15, "share_on_the_guest": 0.62}, "atoms_within_3.6_Å_of_the_guest_xyz": "O 2.00 0.48 -0.25; O 0.49 0.23 2.03; O -1.50 1.43 0.37; O 0.02 -0.88 -2.00; O -1.51 -1.40 0.77; O 0.30 1.96 -1.56; Hf -2.88 -0.11 -0.11; Hf -1.01 -2.54 -1.11; Hf 0.04 -1.99 2.19; Hf 1.96 -0.13 -2.42; Hf 2.61 0.40 1.97; O 2.21 -1.67 1.83; O -2.56 0.90 -2.02; Hf 2.07 2.62 -0.58; Hf 2.05 -2.84 0.06; Hf -1.54 2.73 -1.66"}, "cell 3": {"from_its_crystal_eV": 0.98, "film's_bonds_changed": {"broken": {"Hf–O": 82}, "made": {"Hf–O": 83}}, "neighbours_Å": "O 1.95, O 1.99, O 2.00, O 2.01, O 2.15", "guest's_Bader_charge_e": 1.72, "cell's_moment_μB": 0.0, "guest's_Hirshfeld_moment_μB": 1.21, "highest_filled_level": {"over_the_film's_valence_edge_eV": 4.09, "share_on_the_guest": 0.55}, "atoms_within_3.6_Å_of_the_guest_xyz": "O -1.31 1.31 0.59; O 0.03 -0.16 -1.98; O 0.83 -0.12 1.81; O -0.87 -1.75 0.48; O 1.17 1.80 -0.15; O 2.44 -1.30 -0.79; Hf 0.43 1.90 -2.23; Hf 2.96 0.73 -0.36; Hf 0.63 -2.08 2.20; Hf -0.24 2.97 0.90; Hf 1.74 -1.02 -2.74; Hf -1.93 -2.61 -1.06; O 2.32 0.89 -2.36; O -2.38 -0.26 2.67"}, "cell 4": {"from_its_crystal_eV": 0.09, "film's_bonds_changed": {"broken": {"Hf–O": 12}, "made": {"Hf–O": 14}}, "neighbours_Å": "O 2.01, O 2.04, O 2.05, O 2.08, O 2.10, O 2.43", "cell's_moment_μB": 0, "atoms_within_3.6_Å_of_the_guest_xyz": "O 0.53 -1.87 0.54; O 0.77 -0.40 -1.85; O -1.63 1.18 -0.41; O -1.29 -0.48 1.56; O 1.10 1.64 -0.71; O -1.59 -1.65 -0.81; Hf 1.90 1.91 1.20; Hf -0.72 -1.39 -2.66; Hf 2.34 -1.25 1.59; Hf -1.42 -2.54 1.06; Hf -0.48 0.72 3.00; Hf -3.03 0.56 0.99; Hf 2.67 0.85 -1.90"}}}, "+1": {"mean_from_its_crystal_eV": {"r²SCAN": -1.0, "r²SCAN+rVV10": -1.24, "PBEsol": -0.93}, "mean_from_the_free_atom_eV": {"r²SCAN": -5.65, "r²SCAN+rVV10": -6.12, "PBEsol": -6.75, "HSE06": -5.34, "DD-PBE0": -5.39}, "r²SCAN_lowest_sites": {"cell 1": {"from_its_crystal_eV": -0.08, "charge_correction_in_that_eV": 0.12, "film's_bonds_changed": "none", "neighbours_Å": "O 1.91, O 1.94, O 1.99, O 2.08, O 2.20, O 2.35", "guest's_Bader_charge_e": 1.56, "cell's_moment_μB": 1.0, "guest's_Hirshfeld_moment_μB": 0.71, "highest_filled_level": {"over_the_film's_valence_edge_eV": 2.85, "share_on_the_guest": 0.57}, "atoms_within_3.6_Å_of_the_guest_xyz": "O -0.21 -1.76 -0.73; O -1.82 0.44 0.51; O 0.63 1.71 0.78; O 1.83 -0.74 0.64; O 1.33 0.42 -1.70; O -0.24 -1.21 2.00; Hf 0.63 2.29 -1.28; Hf -1.05 1.95 2.04; Hf 0.61 -1.31 -2.66; Hf 1.28 -2.79 0.39; Hf -2.24 -1.09 1.88; Hf 1.63 -0.38 2.67; Hf -2.56 1.71 -0.99; Hf 3.26 -0.05 -0.79; O 2.39 -1.88 -1.54; O 0.32 1.12 3.32; O 2.87 2.02 -0.45"}, "cell 2": {"from_its_crystal_eV": -1.56, "charge_correction_in_that_eV": 0.14, "film's_bonds_changed": {"broken": {"Hf–O": 15}, "made": {"Hf–O": 15}}, "neighbours_Å": "O 1.99, O 2.00, O 2.02, O 2.18, O 2.24, O 2.37", "guest's_Bader_charge_e": 1.74, "cell's_moment_μB": 1.0, "guest's_Hirshfeld_moment_μB": 0.88, "highest_filled_level": {"over_the_film's_valence_edge_eV": 2.65, "share_on_the_guest": 0.66}, "lowest_empty_level": {"over_the_film's_valence_edge_eV": 3.63, "share_on_the_guest": 0.52}, "atoms_within_3.6_Å_of_the_guest_xyz": "O -1.54 1.22 0.30; O 0.46 0.05 1.95; O 1.98 0.33 -0.28; O -0.10 -0.99 -1.94; O -1.51 -1.53 0.65; O 0.26 1.79 -1.54; Hf -2.96 -0.31 -0.14; Hf -0.02 -2.17 2.12; Hf 1.89 -0.31 -2.44; Hf -1.08 -2.75 -1.21; Hf 2.60 0.21 1.93; Hf 2.07 2.48 -0.64; O 2.16 -1.85 1.76; O -2.59 0.69 -2.04; Hf -1.59 2.56 -1.72; O 2.25 2.17 1.57"}, "cell 3": {"from_its_crystal_eV": -0.89, "charge_correction_in_that_eV": 0.09, "film's_bonds_changed": {"broken": {"Hf–O": 82}, "made": {"Hf–O": 83}}, "neighbours_Å": "O 1.90, O 1.91, O 1.93, O 1.95, O 2.13, O 2.79", "guest's_Bader_charge_e": 1.98, "cell's_moment_μB": 3.0, "guest's_Hirshfeld_moment_μB": 0.76, "lowest_empty_level": {"over_the_film's_valence_edge_eV": 4.26, "share_on_the_guest": 0.51}, "atoms_within_3.6_Å_of_the_guest_xyz": "O -1.28 1.30 0.52; O 0.01 -0.07 -1.91; O 0.83 -0.12 1.74; O -0.85 -1.71 0.41; O 1.14 1.79 -0.22; O 2.38 -1.23 -0.81; Hf 0.42 1.98 -2.31; Hf 0.63 -2.08 2.18; Hf 2.98 0.78 -0.43; Hf -0.24 3.02 0.84; Hf 1.73 -0.98 -2.78; Hf -1.96 -2.60 -1.11; O 2.29 0.92 -2.42; O -2.38 -0.22 2.62"}, "cell 4": {"from_its_crystal_eV": -1.47, "charge_correction_in_that_eV": 0.13, "film's_bonds_changed": {"broken": {"Hf–O": 11}, "made": {"Hf–O": 14}}, "neighbours_Å": "O 1.99, O 2.02, O 2.02, O 2.09, O 2.13, O 2.31", "guest's_Bader_charge_e": 1.53, "cell's_moment_μB": 1.0, "guest's_Hirshfeld_moment_μB": 0.62, "highest_filled_level": {"over_the_film's_valence_edge_eV": 2.86, "share_on_the_guest": 0.54}, "atoms_within_3.6_Å_of_the_guest_xyz": "O 0.79 -0.38 -1.79; O -1.59 1.20 -0.30; O 0.57 -1.84 0.63; O 1.13 1.66 -0.59; O -1.26 -0.46 1.65; O -1.53 -1.57 -0.73; Hf -0.71 -1.38 -2.60; Hf -1.37 -2.52 1.13; Hf 1.97 2.02 1.29; Hf 2.37 -1.21 1.66; Hf -3.01 0.57 1.09; Hf -0.49 0.67 3.15; Hf 2.70 0.88 -1.83; O 3.46 0.77 0.13"}}}, "+2": {"mean_from_its_crystal_eV": {"r²SCAN": -2.42, "r²SCAN+rVV10": -2.64, "PBEsol": -2.27}, "mean_from_the_free_atom_eV": {"r²SCAN": -7.07, "r²SCAN+rVV10": -7.52, "PBEsol": -8.09, "HSE06": -6.97, "DD-PBE0": -6.99}, "r²SCAN_lowest_sites": {"cell 1": {"from_its_crystal_eV": -1.44, "charge_correction_in_that_eV": 0.22, "film's_bonds_changed": {"broken": {"Hf–O": 23}, "made": {"Hf–O": 20}}, "neighbours_Å": "O 1.97, O 1.97, O 2.05, O 2.08, O 2.14, O 2.72", "guest's_Bader_charge_e": 1.73, "cell's_moment_μB": 2.0, "guest's_Hirshfeld_moment_μB": 1.18, "highest_filled_level": {"over_the_film's_valence_edge_eV": 2.98, "share_on_the_guest": 0.66}, "atoms_within_3.6_Å_of_the_guest_xyz": "O 1.15 -1.58 -0.16; O -1.73 -0.02 -0.94; O 1.30 1.53 0.42; O -1.32 0.87 1.35; O 0.64 0.78 -1.88; O -1.36 -2.31 0.46; Hf 0.37 -2.18 1.72; Hf 0.23 1.80 2.24; O 0.06 -0.47 3.01; Hf -1.33 1.38 -2.40; Hf -3.20 0.81 0.48; Hf 1.54 2.65 -1.43; O 3.42 -0.15 -0.69; Hf 2.64 -1.76 -1.59; O -2.48 2.39 -0.97"}, "cell 2": {"from_its_crystal_eV": -2.33, "charge_correction_in_that_eV": 0.41, "film's_bonds_changed": {"broken": {"Hf–O": 11}, "made": {"Hf–O": 14}}, "neighbours_Å": "O 1.90, O 1.92, O 1.98, O 2.11, O 2.15, O 2.67, Hf 3.47", "guest's_Bader_charge_e": 1.81, "cell's_moment_μB": 0, "highest_filled_level": {"over_the_film's_valence_edge_eV": 2.19, "share_on_the_guest": 0.37}, "lowest_empty_level": {"over_the_film's_valence_edge_eV": 3.28, "share_on_the_guest": 0.64}, "atoms_within_3.6_Å_of_the_guest_xyz": "O 1.81 0.40 -0.40; O 0.42 0.16 1.86; O -1.51 1.26 0.25; O -1.48 -1.44 0.43; O -0.17 -0.92 -1.94; O 0.24 2.03 -1.72; Hf -0.06 -2.07 2.04; Hf -2.96 -0.16 -0.23; Hf 1.83 -0.23 -2.57; Hf 2.57 0.33 1.87; O 2.15 -1.73 1.72; Hf 2.06 2.59 -0.79; O 2.17 2.26 1.41; O -2.59 0.86 -2.12; Hf 1.99 -2.84 -0.09; Hf -1.39 -2.86 -1.55"}, "cell 3": {"from_its_crystal_eV": -2.93, "charge_correction_in_that_eV": 0.27, "film's_bonds_changed": {"broken": {"Hf–O": 83}, "made": {"Hf–O": 83}}, "neighbours_Å": "O 1.94, O 1.99, O 2.00, O 2.02, O 2.21, O 2.69", "guest's_Bader_charge_e": 1.79, "cell's_moment_μB": 2.0, "guest's_Hirshfeld_moment_μB": 1.12, "highest_filled_level": {"over_the_film's_valence_edge_eV": 3.3, "share_on_the_guest": 0.66}, "atoms_within_3.6_Å_of_the_guest_xyz": "O -1.25 1.35 0.62; O 0.09 0.14 -1.98; O -0.84 -1.61 0.84; O 0.93 -0.02 1.79; O 1.16 1.88 -0.14; O 2.36 -1.09 -0.68; Hf 0.75 -1.96 2.29; Hf 0.49 2.14 -2.22; Hf -1.85 -2.36 -0.90; Hf 3.01 0.91 -0.29; Hf -0.23 3.08 0.91; Hf 1.80 -0.81 -2.67; O 2.41 1.08 -2.31"}, "cell 4": {"from_its_crystal_eV": -2.99, "charge_correction_in_that_eV": 0.19, "film's_bonds_changed": {"broken": {"Hf–O": 35}, "made": {"Hf–O": 32}}, "neighbours_Å": "O 1.84, O 1.93, O 1.99, O 2.00, O 2.07, O 2.76, O 2.77", "guest's_Bader_charge_e": 1.96, "cell's_moment_μB": 0, "atoms_within_3.6_Å_of_the_guest_xyz": "O 0.79 0.25 1.64; O -1.80 0.18 0.67; O -0.50 1.34 -1.37; O 1.21 -0.97 -1.26; O -0.41 -1.98 0.47; O -1.59 -0.81 -2.10; O 2.01 1.89 -0.22; Hf -1.88 2.15 0.44; Hf 0.92 2.32 1.53; Hf -2.47 -1.69 0.58; Hf 1.39 -2.77 -0.16; Hf 0.14 -1.57 -2.91; O 2.19 -2.02 1.65; O -0.16 3.43 -0.04; Hf 0.98 2.75 -1.84"}}}, "+3": {"mean_from_its_crystal_eV": {"r²SCAN": -3.49, "r²SCAN+rVV10": -3.72, "PBEsol": -3.2}, "mean_from_the_free_atom_eV": {"r²SCAN": -8.14, "r²SCAN+rVV10": -8.59, "PBEsol": -9.02, "HSE06": -8.34, "DD-PBE0": -8.35}, "r²SCAN_lowest_sites": {"cell 1": {"from_its_crystal_eV": -2.34, "charge_correction_in_that_eV": 0.6, "film's_bonds_changed": {"broken": {"Hf–O": 23}, "made": {"Hf–O": 20}}, "neighbours_Å": "O 1.89, O 1.95, O 1.96, O 2.01, O 2.06, O 2.63", "guest's_Bader_charge_e": 2.02, "cell's_moment_μB": 1.0, "guest's_Hirshfeld_moment_μB": 0.6, "highest_filled_level": {"over_the_film's_valence_edge_eV": 1.99, "share_on_the_guest": 0.53}, "lowest_empty_level": {"over_the_film's_valence_edge_eV": 3.32, "share_on_the_guest": 0.68}, "atoms_within_3.6_Å_of_the_guest_xyz": "O -1.65 -0.04 -0.91; O 1.15 -1.57 -0.12; O -1.17 0.83 1.34; O 1.31 1.42 0.53; O 0.67 0.78 -1.78; O -1.26 -2.25 0.57; Hf 0.46 -2.20 1.82; Hf 0.29 1.85 2.35; Hf -1.29 1.40 -2.35; O 0.14 -0.46 3.06; Hf -3.16 0.80 0.53; Hf 1.58 2.66 -1.33; O -2.43 2.38 -0.89; O 3.48 -0.16 -0.58; Hf 2.70 -1.76 -1.51"}, "cell 2": {"from_its_crystal_eV": -2.91, "charge_correction_in_that_eV": 0.87, "film's_bonds_changed": {"broken": {"Hf–O": 11}, "made": {"Hf–O": 14}}, "neighbours_Å": "O 1.90, O 1.97, O 1.97, O 2.08, O 2.23, O 2.31", "guest's_Bader_charge_e": 2.02, "cell's_moment_μB": 1.0, "guest's_Hirshfeld_moment_μB": 0.67, "highest_filled_level": {"over_the_film's_valence_edge_eV": 2.01, "share_on_the_guest": 0.59}, "lowest_empty_level": {"over_the_film's_valence_edge_eV": 2.93, "share_on_the_guest": 0.65}, "atoms_within_3.6_Å_of_the_guest_xyz": "O -1.51 1.08 0.38; O 0.44 -0.07 1.91; O 1.94 0.09 -0.36; O -1.12 -1.70 0.43; O 0.28 1.63 -1.49; O -0.03 -1.29 -1.91; Hf -2.84 -0.49 -0.15; Hf 1.92 -0.58 -2.49; O 1.97 -2.01 1.54; Hf 2.60 0.00 1.88; Hf -0.05 -2.40 2.18; Hf 2.20 2.27 -0.75; O -2.51 0.54 -2.02; O 2.30 1.94 1.44; Hf -1.54 2.47 -1.82"}, "cell 3": {"from_its_crystal_eV": -4.4, "charge_correction_in_that_eV": 0.57, "film's_bonds_changed": {"broken": {"Hf–O": 82}, "made": {"Hf–O": 83}}, "neighbours_Å": "O 1.89, O 1.92, O 1.94, O 1.97, O 2.12, O 2.74", "guest's_Bader_charge_e": 1.99, "cell's_moment_μB": 1.0, "guest's_Hirshfeld_moment_μB": 0.74, "highest_filled_level": {"over_the_film's_valence_edge_eV": 2.97, "share_on_the_guest": 0.68}, "lowest_empty_level": {"over_the_film's_valence_edge_eV": 3.94, "share_on_the_guest": 0.47}, "atoms_within_3.6_Å_of_the_guest_xyz": "O -1.29 1.27 0.56; O -0.01 -0.08 -1.91; O 0.84 -0.12 1.75; O -0.88 -1.69 0.49; O 1.12 1.79 -0.22; O 2.34 -1.21 -0.77; Hf 0.41 2.00 -2.31; Hf 0.71 -2.08 2.17; Hf 2.97 0.80 -0.40; Hf -0.29 3.02 0.84; Hf 1.72 -0.97 -2.76; Hf -1.98 -2.56 -1.09; O 2.28 0.93 -2.40; O -2.37 -0.27 2.64"}, "cell 4": {"from_its_crystal_eV": -4.32, "charge_correction_in_that_eV": 0.4, "film's_bonds_changed": {"broken": {"Hf–O": 47}, "made": {"Hf–O": 51}}, "neighbours_Å": "O 1.85, O 1.98, O 2.04, O 2.05, O 2.09, O 2.24", "guest's_Bader_charge_e": 1.99, "cell's_moment_μB": 1.0, "guest's_Hirshfeld_moment_μB": 0.72, "highest_filled_level": {"over_the_film's_valence_edge_eV": 2.77, "share_on_the_guest": 0.66}, "lowest_empty_level": {"over_the_film's_valence_edge_eV": 3.88, "share_on_the_guest": 0.44}, "atoms_within_3.6_Å_of_the_guest_xyz": "O -1.75 -0.47 0.35; O 0.15 0.06 -1.97; O 0.85 -0.31 1.83; O 0.83 -1.83 -0.42; O 0.40 2.05 0.04; O 2.16 0.49 -0.35; Hf -0.39 -1.90 -2.18; Hf 2.00 1.52 1.53; Hf 1.48 1.62 -1.96; Hf 2.70 -1.37 0.32; O -2.31 2.05 -0.69; O -2.33 -0.97 -2.26; O -1.26 -3.11 -0.53; Hf -2.32 -2.34 1.15; Hf -3.39 0.24 -0.84; O -0.45 -2.94 1.91; Hf -0.19 -1.27 3.31; Hf -1.11 3.38 0.52"}}}, "+4": {"mean_from_its_crystal_eV": {"r²SCAN": -4.22, "r²SCAN+rVV10": -4.45, "PBEsol": -4.05}, "mean_from_the_free_atom_eV": {"r²SCAN": -8.86, "r²SCAN+rVV10": -9.33, "PBEsol": -9.87, "HSE06": -9.09, "DD-PBE0": -9.11}, "r²SCAN_lowest_sites": {"cell 1": {"from_its_crystal_eV": -2.61, "charge_correction_in_that_eV": 1.14, "film's_bonds_changed": {"broken": {"Hf–O": 23}, "made": {"Hf–O": 20}}, "neighbours_Å": "O 1.84, O 1.87, O 1.90, O 1.91, O 1.96, O 2.82", "guest's_Bader_charge_e": 2.28, "cell's_moment_μB": 0, "lowest_empty_level": {"over_the_film's_valence_edge_eV": 2.73, "share_on_the_guest": 0.7}, "atoms_within_3.6_Å_of_the_guest_xyz": "O 1.06 -1.49 0.16; O -1.66 -0.17 -0.85; O -1.15 0.71 1.34; O 0.56 0.73 -1.68; O 1.26 1.37 0.59; O -1.32 -2.40 0.69; Hf -1.40 1.31 -2.30; Hf 0.23 1.77 2.44; Hf 0.36 -2.40 1.97; O 0.06 -0.61 3.09; Hf 1.51 2.62 -1.26; Hf -3.23 0.69 0.59; O 3.40 -0.25 -0.51; O -2.49 2.26 -0.80; O 1.16 -1.55 -2.89; Hf 2.64 -1.85 -1.45"}, "cell 2": {"from_its_crystal_eV": -4.05, "charge_correction_in_that_eV": 1.15, "film's_bonds_changed": {"broken": {"Hf–O": 21}, "made": {"Hf–O": 25}}, "neighbours_Å": "O 1.79, O 1.93, O 1.95, O 1.99, O 2.00, O 2.16", "guest's_Bader_charge_e": 2.31, "cell's_moment_μB": 0, "lowest_empty_level": {"over_the_film's_valence_edge_eV": 2.77, "share_on_the_guest": 0.7}, "atoms_within_3.6_Å_of_the_guest_xyz": "O 1.78 0.22 -0.10; O -1.57 1.04 0.42; O 0.29 -0.10 1.93; O 0.27 -1.97 0.10; O -1.03 -0.93 -1.45; O 0.16 1.71 -1.31; O -1.97 -1.99 0.94; Hf -2.99 -0.42 -0.06; Hf 2.06 2.29 -0.55; Hf 2.52 0.02 1.95; Hf -0.09 -2.39 2.17; O 2.21 2.02 1.60; O 2.10 -2.01 1.75; Hf -1.47 -2.92 -1.00; O -2.66 0.69 -2.04; Hf -1.69 2.51 -1.66; Hf -1.00 -0.16 -3.32"}, "cell 3": {"from_its_crystal_eV": -5.18, "charge_correction_in_that_eV": 1.11, "film's_bonds_changed": {"broken": {"Hf–O": 82}, "made": {"Hf–O": 83}}, "neighbours_Å": "O 1.77, O 1.83, O 1.89, O 1.91, O 2.08, O 2.81", "guest's_Bader_charge_e": 2.29, "cell's_moment_μB": 0, "lowest_empty_level": {"over_the_film's_valence_edge_eV": 3.21, "share_on_the_guest": 0.65}, "atoms_within_3.6_Å_of_the_guest_xyz": "O -1.22 1.20 0.47; O -0.76 -1.63 0.37; O 0.05 -0.07 -1.89; O 0.93 -0.14 1.66; O 1.18 1.70 -0.22; O 2.42 -1.19 -0.80; Hf 0.81 -2.09 2.15; Hf 0.50 1.99 -2.36; Hf -0.19 3.02 0.79; Hf 3.10 0.79 -0.45; Hf -1.93 -2.60 -1.17; Hf 1.79 -0.98 -2.79; O -2.29 -0.28 2.60; O 2.34 0.92 -2.44"}, "cell 4": {"from_its_crystal_eV": -5.01, "charge_correction_in_that_eV": 0.89, "film's_bonds_changed": {"broken": {"Hf–O": 47}, "made": {"Hf–O": 51}}, "neighbours_Å": "O 1.78, O 1.88, O 1.92, O 1.97, O 2.05, O 2.25", "guest's_Bader_charge_e": 2.28, "cell's_moment_μB": 0, "lowest_empty_level": {"over_the_film's_valence_edge_eV": 3.06, "share_on_the_guest": 0.65}, "atoms_within_3.6_Å_of_the_guest_xyz": "O -1.67 -0.56 0.28; O 0.09 0.02 -1.87; O 0.36 1.88 0.11; O 0.80 -0.32 1.77; O 0.80 -1.84 -0.41; O 2.18 0.44 -0.36; Hf 1.53 1.54 -1.99; Hf 2.07 1.46 1.56; Hf -0.40 -2.01 -2.19; Hf 2.71 -1.43 0.28; O -2.30 1.98 -0.69; O -2.32 -1.05 -2.27; O -1.25 -3.20 -0.54; Hf -3.39 0.18 -0.87; Hf -2.32 -2.43 1.14; Hf -1.12 3.34 0.53; Hf -0.20 -1.33 3.30; O -0.43 -2.99 1.91"}}}}, "doubts": ["Some of these results are doubtful; see the notes after them."], "notes_on_the_results": {"doubts": ["At charge 0 in cell 2, the charge may only just stay at the guest, as it didn't in the search's first look, which can have been at another site.", "At charge 0 in cell 2, the film ends 0.40 eV lower in r²SCAN once the guest is taken out again, and that gain isn't counted.", "At charge 0 in cell 3, in r²SCAN, r²SCAN+rVV10, PBEsol, HSE06 and DD-PBE0, an electron lies in the film, away from the guest.", "At charge 0 in cell 3, the state in r²SCAN, r²SCAN+rVV10, PBEsol, HSE06 and DD-PBE0 has a moment of about 0 μB, but the structure was found with 2.", "At charge 0 in cell 3, the program questions the state or energy in HSE06 and DD-PBE0 (unconfirmed_state).", "At charge 0 in cell 3, the film is close to its structure at another charge, which ends 0.75 eV lower in r²SCAN once the guest is taken out, and that gain isn't counted here either.", "At charge 0, the cells' sites rank quite differently in PBEsol and HSE06 than in r²SCAN, so the mean there is probably too high, and its levels unsure.", "At charge +1 in cell 2, the charge may only just stay at the guest, as it didn't in the search's first look, which can have been at another site.", "At charge +1 in cell 2, the film ends 0.40 eV lower in r²SCAN once the guest is taken out again, and that gain isn't counted.", "At charge +1 in cell 3, in r²SCAN, r²SCAN+rVV10, PBEsol, HSE06 and DD-PBE0, an electron lies in the film, away from the guest.", "At charge +1 in cell 3, the film is close to its structure at another charge, which ends 0.75 eV lower in r²SCAN once the guest is taken out, and that gain isn't counted here either.", "At charge +1, the cells' sites rank quite differently in PBEsol and HSE06 than in r²SCAN, so the mean there is probably too high, and its levels unsure.", "At charge +2 in cell 2, the charge may only just stay at the guest, as it didn't in the search's first look, which can have been at another site.", "At charge +2 in cell 2, the film ends 0.40 eV lower in r²SCAN once the guest is taken out again, and that gain isn't counted.", "At charge +2 in cell 3, in PBEsol, much of the spin lies in the film, away from the guest.", "At charge +2 in cell 3, the film is close to its structure at another charge, which ends 0.75 eV lower in r²SCAN once the guest is taken out, and that gain isn't counted here either.", "At charge +2, the cells' sites rank quite differently in PBEsol than in r²SCAN, so the mean there is probably too high, and its levels unsure.", "At charge +3 in cell 2, the film ends 0.40 eV lower in r²SCAN once the guest is taken out again, and that gain isn't counted.", "At charge +3 in cell 3, the film is close to its structure at another charge, which ends 0.75 eV lower in r²SCAN once the guest is taken out, and that gain isn't counted here either.", "At charge +3, the cells' sites rank quite differently in PBEsol than in r²SCAN, so the mean there is probably too high, and its levels unsure.", "At charge +4 in cell 3, the film ends 0.75 eV lower in r²SCAN once the guest is taken out again, and that gain isn't counted.", "At charge +4, the cells' sites rank quite differently in PBEsol than in r²SCAN, so the mean there is probably too high, and its levels unsure."]}, "run_times": ["the guest's starting places, by geometry alone, 4 runs: 7 to 14 s each on 4 vCPUs (Intel Xeon).", "relaxations with a learned potential, and not DFT, 40 runs (109 atoms): 4 to 25 s each on one shared H100.", "relaxations at each charge, in r²SCAN at the searches' cutoff, in our DFT code, 4 runs (109 atoms): 95 to 228 s each on one H100.", "relaxations at each charge, in r²SCAN at the searches' cutoff, in our DFT code, 20 runs (109 atoms): 222 to 6,824 s each on 4 vCPUs (AMD EPYC 9755).", "single points in r²SCAN, then r²SCAN+rVV10, then PBEsol, with the search for lower states, in our DFT code, 24 runs (108 to 109 atoms): 116 to 1,030 s each on 8 vCPUs (AMD EPYC, AMD EPYC 9755).", "single points in HSE06, then DD-PBE0, with the search for lower states, in our DFT code, 4 runs (108 atoms): 16 to 25 s each on one H200.", "relaxations of the film with the guest taken out, in r²SCAN at the searches' cutoff, in our DFT code, 9 runs (108 atoms): 356 to 1,396 s each on 4 vCPUs (AMD EPYC, AMD EPYC 9755).", "single points in r²SCAN, with the search for lower states, in our DFT code, 9 runs (108 atoms): 121 to 733 s each on 8 vCPUs (AMD EPYC 9755, Intel Xeon 6975P-C).", "single points in HSE06, then DD-PBE0, with the search for lower states, in our DFT code, 20 runs (109 atoms): 17 to 95 s each on one H100.", "the free atom in r²SCAN, in our DFT code (1 atoms): 245 s on 8 vCPUs (AMD EPYC).", "the free atom in r²SCAN+rVV10, in our DFT code (1 atoms): 95 s on 8 vCPUs (AMD EPYC).", "the free atom in PBEsol, in our DFT code (1 atoms): 60 s on 8 vCPUs (AMD EPYC).", "the free atom in HSE06, in our DFT code (1 atoms): 80 s on 8 vCPUs (AMD EPYC).", "the free atom in DD-PBE0, in our DFT code (1 atoms): 108 s on 8 vCPUs (AMD EPYC).", "the guest's own crystal, relaxed in r²SCAN, in our DFT code (2 atoms): 14 s on 8 vCPUs (AMD EPYC).", "the guest's own crystal, relaxed in r²SCAN+rVV10, in our DFT code (2 atoms): 18 s on 8 vCPUs (AMD EPYC).", "the guest's own crystal, relaxed in PBEsol, in our DFT code (2 atoms): 10 s on 8 vCPUs (AMD EPYC)."]}